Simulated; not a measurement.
{"formula": "Sr5Np5O19", "space_group": "P1", "property": "relaxed structure and formation energy", "method": {"name": "r²SCAN+U (U = 1 eV on Np)", "program": "dft", "known_error": "On 18 oxides and halides of Np and Pu in our tests, each left out of the fit of its elements' energies, it missed measured formation enthalpies by 0.04 eV per atom on average, but, partly against estimated enthalpies, it put some halides 0.05 to 0.27 too low."}, "notes": ["The values with spin–orbit coupling rest on a further run, with no atom moved and the spins started along c. All the others leave it out.", "The hull is built from a list of measured and predicted phases of these elements, in the same method. Most of those were relaxed by a learned potential and then loosely by DFT, which in a few left the potential's cell as it was.", "The energies of the metals with a U, and of O₂, F₂ and Cl₂, each have a shift that is fitted to measured formation enthalpies.", "A label such as Sr1 counts that element's sites, in the structure's order.", "The formation energy is relative to fcc Sr (ferromagnetic in r²SCAN, unlike the real metal; the moments lower that metal by about 8 meV per Sr atom), Np's fitted energy and O₂'s fitted energy.", "The moments on neptunium are the spins alone, without the orbital moment, which opposes the spin and is usually as large or larger. The real moments on neptunium, and their order, may be quite different, or they may vanish.", "Neptunium has no stable isotope, so this crystal is radioactive.", "Its gap is called direct or indirect in the zone of the magnetic cell, which is twice as large as the crystal's primitive cell and folds its bands.", "The formation energy isn't corrected for spin–orbit coupling.", "In our tests on NpO₂ and PuO₂, the gap in r²SCAN+U was 0.9 to 1.4 eV too narrow (against the measured gaps in McCleskey et al., J. Appl. Phys. 113, 013515, 2013).", "With spin–orbit coupling a gap in r²SCAN+U is usually too narrow, so it needn't be nearer the real one than the gap without.", "r²SCAN+U can choose the wrong magnetic order, or give one to a crystal that really has none."], "caution": "Some of these results are doubtful; see the notes after them.", "structure": {"cell": {"a": 7.02, "b": 7.613, "c": 8.573, "alpha": 99.32, "beta": 98.08, "gamma": 107.83}, "sites": [["Sr", "1a", 0, 0, 0], ["Sr", "1a", 0.1728, 0.3894, 0.4111], ["Sr", "1a", 0.4002, 0.7972, 0.8195], ["Sr", "1a", 0.588, 0.1909, 0.2176], ["Sr", "1a", 0.7827, 0.5867, 0.6087], ["Np", "1a", 0.192, 0.8994, 0.4278], ["Np", "1a", 0.3918, 0.2949, 0.8122], ["Np", "1a", 0.5796, 0.692, 0.2121], ["Np", "1a", 0.7869, 0.091, 0.6108], ["Np", "1a", 0.9822, 0.4785, 0.0033], ["O", "1a", 0.0332, 0.6869, 0.8921], ["O", "1a", 0.0561, 0.2491, 0.8369], ["O", "1a", 0.1244, 0.1185, 0.5717], ["O", "1a", 0.1501, 0.7102, 0.5595], ["O", "1a", 0.1568, 0.6564, 0.2364], ["O", "1a", 0.2209, 0.0719, 0.2806], ["O", "1a", 0.3419, 0.547, 1.0025], ["O", "1a", 0.3622, 0.1079, 0.9496], ["O", "1a", 0.4262, 0.4849, 0.6799], ["O", "1a", 0.4577, 0.0549, 0.6414], ["O", "1a", 0.5106, 0.4948, 0.3386], ["O", "1a", 0.526, 0.9161, 0.3724], ["O", "1a", 0.661, 0.8864, 0.086], ["O", "1a", 0.7047, 0.5084, 0.0797], ["O", "1a", 0.7414, 0.3467, 0.7967], ["O", "1a", 0.749, 0.89, 0.7331], ["O", "1a", 0.8268, 0.2891, 0.4824], ["O", "1a", 0.8542, 0.8083, 0.3883], ["O", "1a", 0.9351, 0.2832, 0.1288]], "relaxed_in": "r²SCAN+U (U = 1 eV on Np)", "before_relaxation": {"source": "a guess, made by putting other elements into another crystal's structure, and relaxing or resizing it with learned potentials", "space_group": "P1", "cell": {"a": 6.856, "b": 7.669, "c": 8.681, "alpha": 98.68, "beta": 97.57, "gamma": 107.31}, "sites": [["Sr", "1a", 0, 0, 0], ["Sr", "1a", 0.1712, 0.3865, 0.4067], ["Sr", "1a", 0.3989, 0.7971, 0.8153], ["Sr", "1a", 0.5927, 0.1946, 0.2155], ["Sr", "1a", 0.7861, 0.5916, 0.6093], ["Np", "1a", 0.2003, 0.8985, 0.4211], ["Np", "1a", 0.387, 0.2927, 0.805], ["Np", "1a", 0.5773, 0.6933, 0.2101], ["Np", "1a", 0.7864, 0.0978, 0.6133], ["Np", "1a", 0.9939, 0.4839, 0.0022], ["O", "1a", 0.0389, 0.6916, 0.8889], ["O", "1a", 0.051, 0.247, 0.8314], ["O", "1a", 0.1109, 0.1119, 0.5662], ["O", "1a", 0.1579, 0.7097, 0.5529], ["O", "1a", 0.1742, 0.6654, 0.2275], ["O", "1a", 0.226, 0.0734, 0.2765], ["O", "1a", 0.343, 0.5355, 0.9951], ["O", "1a", 0.3673, 0.1132, 0.9465], ["O", "1a", 0.4163, 0.4808, 0.673], ["O", "1a", 0.4571, 0.0598, 0.6428], ["O", "1a", 0.5157, 0.4981, 0.3363], ["O", "1a", 0.5349, 0.9198, 0.3814], ["O", "1a", 0.6496, 0.8871, 0.0843], ["O", "1a", 0.7286, 0.53, 0.0863], ["O", "1a", 0.7349, 0.352, 0.801], ["O", "1a", 0.7515, 0.8931, 0.7312], ["O", "1a", 0.8207, 0.2936, 0.4851], ["O", "1a", 0.8641, 0.8028, 0.3691], ["O", "1a", 0.946, 0.2874, 0.1282]]}}, "values": {"formation_energy_eV_per_atom": -3.265, "energy_above_hull_meV_per_atom": 23, "band_gap_eV": 1.43, "gap_is_direct": false, "least_direct_gap_eV": 1.44, "density_g_per_cm3": 7.59, "volume_Å3_per_atom": 14.53, "magnetic_order": "antiferromagnetic", "kind_of_order_is_decided_in_this_method": true, "net_moment_μB_per_formula_unit": 0.0, "band_gap_with_spin_orbit_eV": 0.97, "dimensions_of_bonding": 3, "is_polar": true, "nearest_neighbours_Å": {"Np–O": 1.95, "Sr–O": 2.46}, "neighbours": {"Sr1": "7 O at 2.46 to 2.55 Å", "Sr2, Sr3, Sr4 and Sr5": "8 O at 2.46 to 2.81 Å", "Np1 and Np5": "7 O at 1.95 to 2.43 Å", "Np2 and Np4": "8 O (2 at 1.96 to 1.98, 5 at 2.30 to 2.46 and 1 at 2.81 to 2.84 Å, the nearest two 178 to 179° apart)", "Np3": "7 O (6 at 1.96 to 2.17 and 1 at 2.94 Å)", "O1, O4, O6, O8, O9, O11, O13, O16, O17 and O19": "1 Np at 1.95 to 1.98 Å and 3 Sr at 2.46 to 2.65 Å", "O2 and O10": "3 Np at 2.28 to 2.37 Å and 1 Sr at 2.50 to 2.65 Å", "O3, O7 and O15": "3 Np (1 at 2.12 to 2.15 and 2 at 2.39 to 2.46 Å) and 1 Sr at 2.60 to 2.63 Å", "O5": "3 Np (1 at 2.18, 1 at 2.19 and 1 at 2.94 Å, the nearest two 147° apart) and 1 Sr at 2.73 Å", "O12": "3 Np (1 at 2.17, 1 at 2.42 and 1 at 2.43 Å) and 1 Sr at 2.61 Å", "O14 and O18": "3 Np (2 at 2.12 to 2.22 and 1 at 2.81 to 2.84 Å, the nearest two 145 to 146° apart) and 1 Sr at 2.73 to 2.81 Å"}, "shortest_distances_of_other_pairs_Å": {"Sr–Np": 3.68, "Np–Np": 3.85, "Sr–Sr": 3.89}, "lowest_mixture_of_other_formulas": [{"formula": "SrNpO4", "space_group": "Pbcm", "share_of_atoms": 0.517, "formation_energy_eV_per_atom": -3.217, "structure_is_by_analogy": true}, {"formula": "Sr5Np5O18", "space_group": "P-1", "share_of_atoms": 0.483, "formation_energy_eV_per_atom": -3.365, "structure_is_by_analogy": true}], "energy_above_that_mixture_meV_per_atom": 23}, "notes_on_the_results": {"notes": ["DFT reaches this structure both by itself and after a learned potential has taken the relaxation's first steps. No distortion of lower symmetry was looked for, except any that an order of spins or orbitals brings, so the crystal may be unstable against one.", "Through its 7 O, Sr1 shares edges with 6 Sr and 3 Np, and corners with 3 Np. Through their 8 O, Sr2 to Sr5 each share edges with 6 Sr and 6 Np. Through their 7 O, Np1, Np3 and Np5 each share edges with 5 Sr and 4 Np, and corners with 1 Sr and 2 Np. Through their 8 O, Np2 and Np4 each share edges with 6 Sr and 6 Np.", "Learned potentials relaxed some other structures of this formula and put them higher, and DFT didn't calculate them, so one may still be lower.", "Occupations of the f shells' natural orbitals, out of 1 for each spin, with U = 1 eV on Np: Np1, majority 0.99, 0.48, 0.33, 0.22, 0.18, 0.14, 0.11 and minority 0.37, 0.21, 0.17, 0.16, 0.11, 0.10, 0.04; Np2, majority 0.99 × 2, 0.45, 0.18, 0.17, 0.11, 0.05 and minority 0.30, 0.14, 0.13, 0.10, 0.05, 0.03, 0.02; Np3, majority 1.00, 0.46, 0.33, 0.31, 0.15, 0.14, 0.10 and minority 0.35, 0.24, 0.21, 0.13 × 2, 0.10, 0.02; Np4, majority 0.99 × 2, 0.44, 0.19, 0.17, 0.11, 0.06 and minority 0.29, 0.14, 0.13, 0.10, 0.05, 0.03, 0.02. Other sites are left out. These 5f orbitals are found without spin–orbit coupling, which would mix them, so the real states are combinations of them.", "The electrons with a U may settle in several states, and this is the lowest that a search found in this cell.", "Its band edges weren't searched for again with spin–orbit coupling, so its gap with that may be too wide."]}, "run_times": {"relaxation_and_ground_state": ["The learned potential PET-OMat, first guess at the structure, which DFT may not use (29 atoms): 12 s on 4 vCPUs (Intel Xeon).", "r²SCAN+U single point, 63 runs: from 87 s (29 atoms, 36 k-points, spin-polarised, light settings) to 57 min (58 atoms, 64 k-points, spin-polarised) on 16 vCPUs, summing to 5.2 h.", "r²SCAN+U search for the lowest filling of the orbitals, 2 runs (29 atoms, 8 k-points, spin-polarised, light settings): 8.2 to 11 min each on 4 vCPUs (Intel Xeon).", "r²SCAN+U search for the lowest filling of the orbitals (58 atoms, 4 k-points, spin-polarised, light settings): 2.2 min on 16 vCPUs (Intel Xeon).", "r²SCAN+U relaxation, 2 runs (29 atoms, spin-polarised): 20 min (30 k-points, 11 steps) and 39 min (60 k-points, 13 steps) on 16 vCPUs (Intel Xeon).", "r²SCAN+U single point with band energies, 3 runs (58 atoms, spin-polarised): from 5.2 min (9 k-points, bands at 12 k-points) to 54 min (64 k-points, bands at 37 k-points) on 16 vCPUs (Intel Xeon), summing to 1.9 h.", "r²SCAN+U+SOC single point with band energies (58 atoms, 9 k-points, bands at 12 k-points): 42 min on 32 vCPUs (Intel Xeon).", "Together these used 153 vCPU-hours."]}}